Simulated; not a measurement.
{"formula": "C17H12BrClN2O", "space_group": "P-1", "property": "refractive index and optical absorption", "method": {"name": "r²SCAN+rVV10 by independent particles, moved to HSE06's gap, without excitons, local fields, phonons or spin–orbit coupling", "program": "dft", "known_error": "In our tests on three crystals of molecules or rare-gas atoms the refractive index was 6 to 9% too high, partly because their relaxed cells are denser than the measured ones."}, "notes": ["Local fields, which are strong in a molecule or a molecular ion, would lower the index most along its bonds, and can halve the birefringence, though they hardly changed a carbonate's.", "The onsets rest on HSE06's gap, which is too narrow in such crystals, and leave out excitons, which lower a real edge and so take back much of that error, or reverse it. In our two tests, that gap lay 0.3 and 0.4 eV above the measured edge of absorption.", "Coordinates of k are in the reciprocal axes of the conventional cell.", "The remaining notes are on the crystal's structure and ground state.", "In a crystal of molecules, the gap in r²SCAN+rVV10 was typically 35 to 45% narrower than by G₀W₀ in our tests."], "values": {"refractive_index_at_long_wavelengths": 1.85, "electronic_permittivity": 3.41, "refractive_index_at_589_nm": 1.91, "refractive_index_at_589_nm_by_polarisation": {"at 36° from b": 1.72, "at 27° from c": 1.82, "at 36° from a": 2.16}, "birefringence_at_long_wavelengths": 0.372, "birefringence_at_589_nm": 0.436, "abbe_number": 17, "onset_of_direct_absorption_at_1_per_μm_eV": 3.52, "onset_above_band_gap_eV": 0.03, "onset_of_direct_absorption_at_10_per_μm_eV": 4.29, "direct_absorption_at_589_nm_per_μm": 0, "efficiency_of_an_ideal_solar_cell_0.5_μm_thick_by_direct_absorption_percent": 1.1}, "structure": {"cell": {"a": 6.554, "b": 9.96, "c": 11.943, "alpha": 108.66, "beta": 95.96, "gamma": 94.81}, "sites": [["C", "2i", -0.0052, 0.1999, 0.1147], ["C", "2i", 0.0074, 0.8885, 0.2635], ["C", "2i", 0.0278, 0.8913, 0.5813], ["C", "2i", 0.091, 0.2459, 0.8345], ["C", "2i", 0.1151, 0.0129, 0.6751], ["C", "2i", 0.1138, 0.177, 0.0222], ["C", "2i", 0.1524, 0.7151, 0.9094], ["C", "2i", 0.1851, 0.1309, 0.4501], ["C", "2i", 0.2217, 0.9151, 0.2949], ["C", "2i", 0.2889, 0.0965, 1.0039], ["C", "2i", 0.3114, 0.0364, 0.3881], ["C", "2i", 0.3169, 0.6575, 0.8424], ["C", "2i", 0.3607, 0.6943, 0.7433], ["C", "2i", 0.3671, 0.4541, 0.2826], ["C", "2i", 0.4062, 0.4927, 0.1842], ["C", "2i", 0.4345, 0.563, 0.8767], ["C", "2i", 0.5173, 0.6379, 0.6799], ["H", "2i", 0.0172, 0.1612, 0.1893], ["H", "2i", 0.0375, 0.3403, 0.8194], ["H", "2i", 0.1231, 0.8164, 0.5312], ["H", "2i", 0.2586, 0.2543, 0.8399], ["H", "2i", 0.281, 0.0327, 0.7015], ["H", "2i", 0.2713, 0.7671, 0.7147], ["H", "2i", 0.3193, 0.8404, 0.2464], ["H", "2i", 0.3143, 0.564, 0.1548], ["H", "2i", 0.3285, 0.0473, 0.0727], ["H", "2i", 0.3976, 0.5334, 0.9525], ["H", "2i", 0.4773, 0.0568, 0.4147], ["H", "2i", 0.4524, 0.336, 0.3985], ["O", "2i", 0.3886, 0.0819, 0.9207], ["N", "2i", 0.0359, 0.2484, 0.9502], ["N", "2i", 0.1249, 0.6873, 0.0106], ["Br", "2i", 0.1504, 0.5292, 0.3683], ["Cl", "2i", 0.2969, 0.2776, 0.5713]], "relaxed_in": "r²SCAN+rVV10", "starting_structure": "a measured one from the Crystallography Open Database"}, "ground_state": {"method": "r²SCAN+rVV10", "program": "dft", "energy_above_hull_meV_per_atom": 318, "magnetic_order": "none"}, "notes_on_the_results": {"notes": ["Every transition is moved up by 0.80 eV, which makes the least direct gap 3.52 eV, as in HSE06. The band gap in HSE06 is 3.49 eV, and without phonons nothing is absorbed between the two.", "The transition across r²SCAN+rVV10's least direct gap, at the zone-boundary point k = (0, 0.5, −0.5), is weak: its Kane energy 2|p|²/m is 0.21 eV, as a mean over polarisations. That is summed over the 2 transitions within about 0.03 eV of the lowest. The first transition at that point whose mean Kane energy is 1 eV or more lies 0.81 eV higher.", "Some polarisation reaches 1 per μm at 3.52 eV, and at 4.26 eV all of them do, a spread of 0.74 eV. The first polarisation lies at 40° from a and the last at 23° from b, 55° apart. In between, the strongest absorption falls back to 1.2 per μm, at 4.23 eV.", "Up to 11 eV, the mean ε₂, smoothed by 0.1 eV, has 5 peaks, of which the lowest in energy and the most prominent are 0.41 at 3.8 eV, 4.7 at 4.9 eV, 3.6 at 6.2 eV and 1.8 at 9.2 eV.", "The remaining notes are on the crystal's structure and ground state.", "Its volume ends 7% smaller than in the measured structure from which it began. The calculation leaves out thermal and zero-point expansion."]}, "run_times": {"this_property": ["HSE06 single point with band energies (68 atoms, 12 k-points, bands at 4 k-points): 97 s on 32 vCPUs (Intel Xeon).", "r²SCAN+rVV10 single point with independent-particle optics (68 atoms, 30 k-points, 281 bands, k·p interpolation between the k-points): 41 s on 16 vCPUs (AMD EPYC).", "r²SCAN+rVV10 single point with independent-particle optics (68 atoms, 30 k-points, 1 k-point for the optics, 97 empty bands): 33 s on 16 vCPUs (AMD EPYC).", "Together these used 71 vCPU-minutes."]}}